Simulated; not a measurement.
{"formula": "YbFeO3", "space_group": "Pnma", "property": "a calculation that gave no result", "of": {"calculation": "the dielectric response"}, "method": {"name": "the dielectric response, for the crystal as relaxed in r²SCAN+U (U = 2.5 eV on Fe)", "program": "dft"}, "notes": ["Perturbation theory here doesn't take r²SCAN+U with spin. So this calculation moves atoms for the vibrations and the Born charges, and takes the electronic permittivity from HSE06, or failing that from PBEsol. It also repeats the whole in PBEsol, for comparison.", "The remaining notes are on the crystal's structure and ground state.", "A real form can lie above another if it is made at high pressure or temperature. DFT can also misrank two forms, as r²SCAN puts rutile above anatase, and hcp Co above bcc.", "r²SCAN binds trivalent Yb too weakly, by about 0.6 eV for each Yb atom beyond its usual error, and divalent YbCl₂ by 0.4, in our tests against measurement. It also puts Yb's filled 4f levels too high, which narrows the gap of a compound of divalent Yb or closes it.", "Beside the open 4f shell of trivalent Ce, Eu or Yb, the gap in r²SCAN+U usually opens at the 4f levels, and was 4 to 8 times too narrow in our tests on five oxides.", "r²SCAN+U can choose the wrong magnetic order, or give one to a crystal that really has none."], "caution": "The crystal's structure or ground state is in some doubt; see the notes after the results.", "structure": {"cell": {"a": 5.561, "b": 7.58, "c": 5.237}, "sites": [["Yb", "4c", 0.0703, 0.25, 0.4783], ["Fe", "4a", 0, 0, 0], ["O", "4c", 0.4537, 0.25, 0.6215], ["O", "8d", 0.1947, 0.5624, 0.691]], "relaxed_in": "r²SCAN+U (U = 2.5 eV on Fe)", "starting_structure": "a measured one from the Crystallography Open Database"}, "ground_state": {"method": "r²SCAN+U", "program": "dft", "energy_above_hull_meV_per_atom": 16, "magnetic_order": "antiferromagnetic", "kind_of_order_is_decided_in_this_method": false}, "notes_on_the_results": {"notes": ["The electrons, or their response, did not reach self-consistency.", "The remaining notes are on the crystal's structure and ground state.", "The crystal lies 16 meV per atom above another structure of this formula, one built by analogy in space group P6_3cm.", "The magnetic order is undecided, since the lowest states are too close to rank with confidence.", "The gap depends on the order: in r²SCAN+U and on the same k-points, another state, with a net moment of 1.0 μB per formula unit, has a gap that is 0.07 eV narrower.", "In its magnetic order, a distortion shifts atoms by up to 0.03 Å, which is averaged out in the structure that is given."]}, "run_times": {"this_calculation": ["r²SCAN+U finite-difference Γ-point phonons with their ground state, with its SCF unconverged, 2 runs (20 atoms, 200 k-points, spin-polarised): 8.7 to 22 min each on 16 vCPUs (Intel Xeon)."]}}